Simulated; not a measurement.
{"formula": "LiMn(SO4)(OH)", "space_group": "P2_1/c", "property": "lattice thermal conductivity", "of": {"temperature_K": 300}, "method": {"name": "the phonons' Boltzmann equation with three-phonon, four-phonon and isotope scattering but none by spins, and wave-like tunnelling between branches, on forces from r²SCAN+U", "program": "The DFT code, and phono3py 4.13, with our own scripts for the force constants, the four-phonon rates and the isotopes' scattering", "known_error": "In our test of r²SCAN near 300 K on 44 crystals that are bonded in three dimensions, it lay typically 13% above single crystals' measured values and 50% above polycrystals', and one in ten was off by a factor of 2. None of those was a metal or a magnet, or held hydrogen. Our first tests had four-phonon rates from the quartic constants alone. With this record's method, on r²SCAN's or r²SCAN+rVV10's forces from the DFT code, 68 crystals' conductivities near 300 K lay a median of 12% above their measured values, and missed them by a factor of 1.3 on average. Most of those have no molecular ion."}, "notes": ["The conductivity is a mean over directions, for the perfect lattice as it is at 0 K, whether or not that survives to this temperature.", "The force constants were fitted to the forces in 70 randomly displaced supercells, with Born charges found by perturbation theory with PBEsol+U, on the crystal as relaxed in that, with a U of 3.9 eV on Mn.", "The forces are those of the antiferromagnetic state that was calculated, at 0 K. Heat that the spins carry is left out, and so is their scattering of phonons. That scattering would lower the lattice's part, above all where the spins are disordered. In our test at 300 K, MnF₂, MnO and MnTe, and NiO and Fe₂O₃ with a U, came out at 0.7 to 1.4 times their measured conductivities, but Cr₂O₃ at 3.4 times.", "The strongest bonds set the cubic forces' share, which says little of a loosely held atom.", "The carriers' medians are weighted by the heat that each mode carries, and that of the free path needn't be the product of the other two. These medians follow whichever modes still carry the heat, so more scattering can raise them.", "Branches are counted from the lowest at each wavevector.", "The phonons' mesh has 175 wavevectors, and a listed mode's share of the heat is that of all its equivalent wavevectors together. The modes nearest Γ also stand for the longer waves that the mesh misses, so their shares, and those of the lowest frequencies, depend on the mesh.", "Tunnelling between branches is in the conductivity, and is left out of the shares of the heat and of the medians.", "Hydrogen's zero-point motion is large, and its effect on the force constants is left out. In our test, r²SCAN gave LiH 1.5 times its measured conductivity, and NaH 3 times a pressed pellet's.", "An element's sites are numbered in the order in which the structure lists them.", "The heat capacity and the diffusivity too are the vibrations' alone.", "Wavevectors q are in the reciprocal axes of the conventional cell.", "The remaining notes are on the crystal's structure and ground state.", "In our tests on oxides of divalent Mn or Ni, the gap in r²SCAN with a U was mostly too narrow, by up to 1.8 eV.", "r²SCAN+U can choose the wrong magnetic order, or give one to a crystal that really has none."], "values": {"conductivity_W_per_m_K": 2.8, "conductivity_by_axis_W_per_m_K": {"a": 1.9, "b": 3.3, "c": 3.0}, "principal_conductivities_W_per_m_K": [1.9, 3.3, 3.3], "isotopically_pure_conductivity_W_per_m_K": 2.8, "conductivity_in_100_nm_grains_W_per_m_K": 2.3, "conductivity_by_axis_within_one_100_nm_grain_W_per_m_K": {"a": 1.6, "b": 2.6, "c": 2.4}, "frequency_below_which_heat_is_carried_in_100_nm_grains_cm-1": {"50%": 64, "90%": 154}, "percent_of_heat_by_the_lowest_three_branches_in_100_nm_grains": 67, "lattice_thermal_diffusivity_mm2_per_s": 1.1, "isochoric_heat_capacity_MJ_per_m3_K": 2.47, "heat_carriers": {"median_free_path_nm": 21, "median_speed_km_per_s": 2.7, "median_lifetime_ps": 7.2, "percent_of_heat_capacity_that_carries_half_the_heat": 0.77}, "frequency_below_which_heat_is_carried_cm-1": {"50%": 57, "90%": 135}, "percent_of_heat_by_frequency_cm-1": {"0 to 40": 24, "40 to 60": 28, "60 to 80": 19, "80 to 100": 11, "100 to 120": 5, "120 to 140": 4, "140 to 160": 3, "160 to 180": 2, "over 180": 5}, "percent_of_heat_by_branch": {"1": 25, "2": 26, "3": 23, "4": 4, "5": 3, "6": 2, "7 to 108": 17}, "modes_that_carry_the_most_heat": [{"branch": 3, "at": "q = (0, 1/7, 0)", "equivalent_wavevectors": 2, "frequency_cm-1": 50, "speed_km_per_s": 5.4, "lifetime_ps": 15, "percent_of_heat": 4.2}, {"branch": 3, "at": "q = (0, 0, 1/5)", "equivalent_wavevectors": 2, "frequency_cm-1": 51, "speed_km_per_s": 5.4, "lifetime_ps": 14, "percent_of_heat": 4.0}, {"branch": 1, "at": "q = (0, 1/7, 1/5)", "equivalent_wavevectors": 4, "frequency_cm-1": 37, "speed_km_per_s": 2.8, "lifetime_ps": 24, "percent_of_heat": 3.1}, {"branch": 3, "at": "q = (1/5, 1/7, −1/5)", "equivalent_wavevectors": 4, "frequency_cm-1": 66, "speed_km_per_s": 4.7, "lifetime_ps": 7.1, "percent_of_heat": 2.5}, {"branch": 3, "at": "q = (1/5, 1/7, 0)", "equivalent_wavevectors": 4, "frequency_cm-1": 61, "speed_km_per_s": 4.3, "lifetime_ps": 7.9, "percent_of_heat": 2.3}, {"branch": 3, "at": "q = (0, 1/7, 1/5)", "equivalent_wavevectors": 4, "frequency_cm-1": 72, "speed_km_per_s": 4.2, "lifetime_ps": 7.4, "percent_of_heat": 2.1}, {"branch": 3, "at": "q = (1/5, 0, −1/5)", "equivalent_wavevectors": 2, "frequency_cm-1": 44, "speed_km_per_s": 4.6, "lifetime_ps": 10, "percent_of_heat": 2.1}, {"branch": 2, "at": "q = (1/5, 1/7, −1/5)", "equivalent_wavevectors": 4, "frequency_cm-1": 39, "speed_km_per_s": 3.0, "lifetime_ps": 15, "percent_of_heat": 2.1}], "heat_capacity_weighted_anharmonic_linewidth_percent_of_frequency": 2.5, "cubic_forces_at_classical_thermal_displacements_percent_of_harmonic": 16, "four_phonon_percent_of_heat_carrying_phonons_scattering": 10, "tunnelling_percent_of_conductivity": 14}, "structure": {"cell": {"a": 9.669, "b": 5.541, "c": 7.576, "beta": 109.87}, "sites": [["Li", "4e", 0.078, 0.0644, 0.3154], ["Mn", "4e", 0.4392, 0.2327, 0.371], ["H", "4e", 0.3249, 0.5039, 0.0927], ["S", "4e", 0.2055, 0.5643, 0.5094], ["O", "4e", 0.0961, 0.0831, 0.8662], ["O", "4e", 0.1522, 0.6866, 0.0057], ["O", "4e", 0.2324, 0.0429, 0.1979], ["O", "4e", 0.3471, 0.5627, 0.4703], ["O", "4e", 0.4218, 0.0691, 0.6241]], "relaxed_in": "r²SCAN+U (U = 1.7 eV on Mn)", "starting_structure": "a measured one from the Crystallography Open Database"}, "ground_state": {"method": "r²SCAN+U", "program": "dft", "energy_above_hull_meV_per_atom": 0, "magnetic_order": "antiferromagnetic"}, "notes_on_the_results": {"notes": ["The isotopes' scattering is by Tamura's formula, with each atom's density of modes from our own sum over 9,259 wavevectors, in place of phono3py's widths.", "The four-phonon rates are our own sum of the golden rule. Beside the quartic constants, their amplitude has the cubic ones in second order, which cancel much of the quartic term where stiff bonds swing.", "Resonances, which the three-phonon rates already count, are subtracted from the four-phonon ones, and a rate that then falls below zero is set to zero.", "The direction of the lowest principal value lies 5° from a.", "The conductivity would be 10% higher without four-phonon scattering, and unchanged in the relaxation-time approximation.", "Our own correction for the longest sound waves, which phono3py's mesh samples poorly, gives 16% of the conductivity.", "The grains' walls are taken to scatter every phonon. The conductivity in grains includes 0.40 W/(m K) of tunnelling, which was calculated again with the walls' scattering added to the modes' widths. The values by axis within one grain include tunnelling.", "Tunnelling isn't calculated again for the mean values without four-phonon scattering and with one isotope of each element, but is held at 0.40 W/(m K).", "By the fitted force constants, the lowest optical mode at Γ is 86 cm⁻¹, with 56% of its kinetic energy on O (24% on O1 and 12% on O2) and 31% on Mn; and the lowest mode of the waves that double the cell, at q = (1/2, 0, 0), is 36 cm⁻¹, moving the atoms mostly along c, with 45% of its kinetic energy on Mn, 38% on O (13% on O5) and 13% on S. Under 40 cm⁻¹ the fit can be off by tens of cm⁻¹, and can hide a weak instability. A mode can be low because its atoms are heavy, so these shares needn't show which atom is held most loosely.", "A separate calculation of its harmonic spectrum, by frozen waves, found no imaginary mode at its own wavevectors."]}, "run_times": {"this_property": ["Drawing of randomly displaced supercells: 6 s on 4 vCPUs (AMD EPYC).", "r²SCAN+U single point, 74 runs (spin-polarised): from 17 s (108 atoms, 4 k-points) to 92 s (180 atoms, 6 k-points) on 16 vCPUs (AMD EPYC), summing to 45 min.", "PBEsol+U single point, 2 runs (36 atoms, spin-polarised): 11 s (24 k-points) and 29 s (100 k-points) on 16 vCPUs (AMD EPYC).", "PBEsol+U relaxation (36 atoms, 24 k-points, spin-polarised, 8 steps): 24 s on 16 vCPUs (AMD EPYC).", "PBEsol+U single point with band energies, 2 runs (36 atoms, 100 k-points, spin-polarised): 41 s (bands at 36 k-points) and 59 s (bands at 126 k-points) on 16 vCPUs (AMD EPYC).", "PBEsol+U DFPT permittivity and Born charges with their ground state (36 atoms, 24 k-points, further k-points of its own for the field's response, spin-polarised): 76 s on 16 vCPUs (AMD EPYC).", "phono3py and our own script, phonon Boltzmann transport with three-phonon scattering and randomly sampled four-phonon processes, after a fit of force constants to given forces (36 atoms, 175 three-phonon q-points): 40 min on 16 vCPUs (AMD EPYC).", "Together these used 24 vCPU-hours."]}}